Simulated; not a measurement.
{"formula": "AmGe(PO4)2", "space_group": "C2/m", "property": "effective masses", "method": {"name": "r²SCAN without spin–orbit coupling or phonons, as the bare bands' conductivity masses, averaged over each edge's carriers at 300 K", "program": "The DFT code and BoltzTraP2 26.3.1"}, "notes": ["A carrier's mass is the harmonic mean over directions.", "The distance to the next band is the least at one k-point, among the states within 0.1 eV of the edge.", "A density-of-states mass is that of one band with both spins which would hold as many carriers.", "The moments are held in their order, which a real crystal may have lost at 300 K. Another order, even of nearly the same energy, can halve or double a heavy mass.", "Values are capped at 50 mₑ. A heavier mass is only rough, and the interpolation's noise can make it far too light.", "In reality an actinide's 5f bands are much changed by spin–orbit coupling and by correlation, which are left out, so the figures for any edge that is made of them are only a rough guide.", "Coordinates of k are in the reciprocal axes of the conventional cell.", "The remaining notes are on the crystal's structure and ground state.", "Nearly all the compounds of Am from which the hull is built are copies of like elements' compounds, so a missing competing phase is likelier than usual.", "A partly filled 5f shell has several states in r²SCAN, and a calculation can end in one that is up to 0.1 eV per atom above the lowest, with another gap and another ranking of the magnetic orders. In our tests against measurement, r²SCAN bound trivalent americium too weakly, by about 0.8 eV for each Am atom, and tetravalent by 0.4. So it can make americium divalent where it really isn't.", "The ground state's moments on americium are the spins alone, without the orbital moments that spin–orbit coupling brings. In trivalent americium, the usual kind, the orbital moment cancels the spin, so americium may really have no moment.", "r²SCAN puts the filled 5f levels of americium too high and the empty ones too low, so the real gap may be much wider than r²SCAN's, as it was by 1.5 to 2 eV in our tests of three dioxides.", "With spin–orbit coupling a gap in r²SCAN is usually too narrow, so it needn't be nearer the real one than the gap without.", "r²SCAN can choose the wrong magnetic order, or give one to a crystal that really has none."], "caution": "Some of these results are doubtful; see the notes after them.", "structure": {"cell": {"a": 7.879, "b": 5.089, "c": 7.425, "beta": 94.48}, "sites": [["Am", "2a", 0, 0, 0], ["Ge", "2c", 0, 0, 0.5], ["P", "4i", 0.3684, 0, 0.7053], ["O", "4i", 0.2313, 0, 0.5488], ["O", "4i", 0.311, 0, 0.8947], ["O", "8j", 0.0183, 0.2522, 0.3149]], "relaxed_in": "r²SCAN", "starting_structure": "a guess, made by putting other elements into another crystal's structure, with its cell estimated from like compounds, by learned potentials and a fit to DFT's volumes"}, "values": {"electron_mass_mₑ": 0.49, "electron_masses_by_direction_mₑ": {"along b": 0.42, "at 8° from [10−1]": 0.47, "at 5° from [101]": 0.59}, "electron_density_of_states_mass_mₑ": 0.3, "effective_density_of_conduction_states_at_300_K_per_cm3": 4.1e+18, "conduction_bottom_at": "Γ", "distance_to_the_next_conduction_band_of_its_spin_eV": 1.55, "distance_to_the_conduction_bottom_of_the_other_spin_eV": 0.21, "hole_mass_mₑ": 39, "hole_masses_by_direction_mₑ": {"along b": 19, "at 14° from c": "over 50", "at 14° from the normal to the bc plane": "over 50"}, "hole_density_of_states_mass_mₑ": 23, "effective_density_of_valence_states_at_300_K_per_cm3": 2.7e+21, "valence_top_at": "zone-boundary point k = (0.5, 0.5, −0.5)", "distance_to_the_next_valence_band_of_its_spin_eV": 0.0, "distance_to_the_valence_top_of_the_other_spin_eV": "over 3"}, "ground_state": {"method": "r²SCAN", "program": "dft", "energy_above_hull_meV_per_atom": 89, "magnetic_order": "ferromagnetic", "kind_of_order_is_decided_in_this_method": false}, "notes_on_the_results": {"notes": ["Spin–orbit coupling, which is left out, takes much of r²SCAN's gap, so the real masses may be far from these, and even several times lighter.", "Holes, whose edge lies at the zone-boundary point k = (0.5, 0.5, −0.5): 18.6 mₑ along b, 63 at 14° from c and 140 at 14° from the normal to the bc plane, with a harmonic mean of 39.1. Their density-of-states mass, that of one band with both spins which would hold as many carriers as all their valleys do, is 22.6 mₑ. At the edge's own wavevector, the next band of its spin lies 0.09 eV lower. Among the states within 0.1 eV of the edge, that vertical distance falls to zero. The other spin's edge lies about 4.82 eV lower.", "The gap of these bands, 0.19 eV, is well under HSE06's, 1.68, so their edges may be other states than the real ones, or have other shapes.", "The remaining notes are on the crystal's structure and ground state.", "The magnetic order is undecided, since the lowest states are too close to rank with confidence.", "The gap depends on the order: in r²SCAN and on the same k-points, another state, with opposed spins and no net moment, has a gap that is 0.10 eV wider."], "on_the_method": {"known_error": "We have no test on magnets or on bands as narrow as its holes', whose masses depend strongly on the functional, and whose real carriers often hop as small polarons."}}, "run_times": {"this_property": ["r²SCAN single point with band energies, 5 runs (12 atoms, 256 k-points, spin-polarised): from 22 s (bands at 105 k-points) to 63 s (bands at 320 k-points) on 16 vCPUs (Intel Xeon), summing to 3.6 min.", "BoltzTraP2, band interpolation and Boltzmann transport (12 atoms, 9 bands, 424 irreducible k-points): 12 s on 4 vCPUs (Intel Xeon).", "Together these used 58 vCPU-minutes."]}}